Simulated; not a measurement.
{"property": "formation energy and charge levels of a defect in a 2D semiconductor or insulator", "host": "monolayer MoTe₂ (2H)", "formula": "MoTe2", "defect": "F on a site of Te beside a vacancy on a site of Te across the layer", "symbol": "F_Te–v_Te(across)", "series": ["Atoms on a site of Te, beside a vacancy on a site of Te across the layer, in monolayer MoTe₂, with what is put in changing", "Monolayers with F on the site of an anion beside a vacancy on the site of an anion across the layer, with the host changing"], "method": "Plane-wave PAW DFT in our DFT code, on a free-standing monolayer that repeats only in its plane, with no symmetry and no vibrations. r²SCAN+rVV10 made 82 rough relaxations in a cell of 36 sites at one k-point, from different sites, remade bonds, random moves and net spins, and from the lowest neutral shapes among 120 relaxations in a learned potential. The search had no starts from the learned potential PET-MAD. In 3,051 other cases its starts gave a neutral form over 0.1 eV (4% of a typical gap) below the other first starts' in 1.0%, and such a form of another defect in 2.4%. That test covered only neutral states. r²SCAN+rVV10 relaxed the lowest few at each charge in the main cell of 108 sites at Γ, and HSE06, which has no dispersion here, relaxed the lowest few of those, and each charge's shape at the next. r²SCAN+rVV10 also tried HSE06's lowest. rev-vdW-DF2 relaxed only r²SCAN+rVV10's lowest, or failing that HSE06's. Each of these three functionals has its own lattice, which is held. Forces were brought under 0.025 eV/Å. The charges from −2 to +2 were tried. The screened hybrid is a single point on HSE06's structure. It is r²SCAN with a share of exact exchange that follows the sheet's calculated screening, from 5% at short range to 100% at long range. Spin–orbit coupling is only in the values that name it, which are single points with any moment along the normal. Each listed charge's lowest state in the main cell was tested by our DFT code's search for lower electronic states. A charged cell is corrected to a lone defect by our own form of the dielectric-slab correction (after Komsa and others, Phys. Rev. X 4, 031044), with r²SCAN+rVV10's static polarisabilities and the far atoms' potentials.", "lab_check_and_known_error": "This kind missed its lab check for levels, sites and ionisation energies, and passed it for the type of doping. The levels were measured by tunnelling in Mo and W dichalcogenides on substrates, while these sheets are free, and are themselves uncertain by 0.1 to 0.35 eV. With spin–orbit shifts added, HSE06's one-electron levels missed 21 measured depths by 0.30 eV on average (14% of the gap, against a mark of 10%), mostly by being shallower, and ordered 87% of clearly different pairs rightly. Its charge transition levels missed 12 by 0.29 eV (15%), the screened hybrid's by 0.27 (14%), and both ordered only 55% rightly. HSE06 had the measured type of doping in 24 of 26 cases, and the site, shape or spin in 10 of 14, some of them measured on thicker crystals, and two hosts' ionisation energies missed by 3% on average. Before doubtful measurements were set aside those were 25 of 29, 10 of 15 and, for three hosts, 6%. No formation energy was checked against a measurement. In r²SCAN+rVV10, and mostly in Mo and W dichalcogenides, a cell about twice as large moved formation energies and levels by 0.02 eV on average (under 1% of the mean energy or gap), though a shallow carrier's can move by 0.2. In that functional VASP repeated 49 formation energies to 0.02 eV on average (0.7% of their mean size), and 99 levels to under 0.01 eV (0.3% of the gap). In 59 cases from across this kind, a search with three times the starts found an HSE06 state that was over 0.1 eV lower (4% of a typical gap) at 10 of 195 charges, by up to 0.85 eV, though at none in a Mo or W dichalcogenide.", "definitions": "A defect counts as named while its guests stay near their sites and no other atom leaves its own by most of a bond. Other defects of the same atoms, such as swaps, weren't searched in full. Charge transition levels are thermodynamic, between the lowest shapes and spins found at each charge, and include the weakly screened energy of charging a sheet in vacuum. Of the band gaps, only the screened hybrid's and G₀W₀'s have that energy too, so a level just beyond another method's edge (a negative depth) can be inside a free sheet's gap. The screened hybrid's depths can be a few tenths of an eV too large, as its gap is mostly wider than G₀W₀'s and lacks spin–orbit coupling. A substrate or a dielectric would narrow the gap, and make donors and acceptors shallower. A carrier spreads over the cell if its mean weight on the outer half of the atoms is over 60% of that on all. A charge that is only such a carrier isn't counted, and a method that doesn't hold a charge has no value for its levels. A defect that is positive at mid-gap acts as a donor, and one that is negative as an acceptor, while a neutral one may still be a deep trap. There two charges are given where a level lies within 0.1 eV, and a neutral defect's spread carrier counts as given up. The screening length is 2π times the in-plane polarisability. One-electron levels are Kohn–Sham eigenvalues above that method's valence band, aligned by the far atoms with no charge correction. They're among the ten bands on either side of the last filled one, less those that spread over the cell. Without spin or spin–orbit coupling each holds two electrons. HSE06's solid reservoirs have r²SCAN+rVV10's cells, which are scaled to its own minimum unless they hold layers, chains or molecules. In a limit that is rich in one of the host's elements, the monolayer sets the other's, and no further compound is considered. A method in which the monolayer is unstable against its elements has no such limits. Heights count from the bent sheet, and nearest atoms are in Å from the defect's middle, with z along the normal. Moments are Hirshfeld's. A small v is a vacancy.", "notes": ["F_Te–v_Te(across)(0) has opposed moments in HSE06, which favours them, so it may be a broken-symmetry stand-in for the true spin state. Its largest moment is 0.8 μB there, and 0.6 in r²SCAN+rVV10.", "F_Te–v_Te(across)(-1) has another spin within 0.05 eV in HSE06, so its spin is undecided.", "F_Te–v_Te(across)(-1) has opposed moments in HSE06, which favours them, so it may be a broken-symmetry stand-in for the true spin state. Its largest moment is 1.1 μB there, and 0.0 in r²SCAN+rVV10.", "F_Te–v_Te(across)(-2) has opposed moments in HSE06, which favours them, so it may be a broken-symmetry stand-in for the true spin state. Its largest moment is 1.8 μB there, and 1.5 in r²SCAN+rVV10.", "At the charge +2, r²SCAN+rVV10 didn't hold a further hole at the defect.", "In the screened hybrid the charge -2 isn't listed as stable, since it's the lowest only at Fermi levels where the perfect sheet itself traps carriers, or within 0.05 eV of those.", "In HSE06 the charge -2 is stable over less than 0.15 eV, which is within the method's error."], "host_values": {"lattice_constants_Å": {"HSE06": [3.512], "r²SCAN+rVV10": [3.54], "rev-vdW-DF2": [3.538]}, "bonds_in_HSE06_Å": {"Mo–Te": [2.7]}, "band_gap_eV": {"HSE06": 1.57, "screened hybrid": 1.9, "r²SCAN+rVV10": 1.17, "rev-vdW-DF2": 1.11, "r²SCAN+rVV10 with spin–orbit coupling": 1.04, "G₀W₀ from r²SCAN, on HSE06's structure": 1.67}, "valence_band_from_the_vacuum_eV": {"HSE06": -5.22, "screened hybrid": -5.4, "r²SCAN+rVV10": -5.08, "rev-vdW-DF2": -5.08, "r²SCAN+rVV10 with spin–orbit coupling": -4.95}, "static_screening_length_in_r²SCAN+rVV10_Å": 67.6, "carriers_trapped_by_the_perfect_sheet": {"about": "In the same cells and methods, the sheet with no defect was searched for a pair of holes or of electrons that traps itself, from joined atoms and broken bonds, and in HSE06 for a single carrier, from a few distortions. A positive depth means that they are lower trapped than in the band, and a negative one that the state is metastable. No barrier to trapping was calculated, and none of this was checked against a measurement.", "states": [{"carriers": "an electron", "structure_in_HSE06": "No bond is made or broken. The largest moment is 0.78 μB, on Mo.", "transition": "(0/-1)", "below_the_conduction_band_eV": {"HSE06": -0.06, "screened hybrid": 0.02}}, {"carriers": "two electrons", "structure_in_HSE06": "No bond is made or broken. The largest moment is 0.80 μB, on Mo.", "transition": "(0/-2)", "below_the_conduction_band_eV": {"HSE06": -0.33, "screened hybrid": -0.24}}]}, "formation_energy_eV_per_formula_unit": {"HSE06": -1.0, "r²SCAN+rVV10": -0.66, "rev-vdW-DF2": -0.53}}, "formation_energy_when_neutral_eV": {"from F₂ gas and solid Te (P3_121)": {"HSE06": 1.12, "r²SCAN+rVV10": 0.69, "rev-vdW-DF2": 0.73}, "on the two limits": "They are lower bounds, since a guest's own compounds with the host's elements may form first, which can raise them by several eV.", "Mo-rich, with F from F₂ gas": {"HSE06": 0.12, "r²SCAN+rVV10": 0.02, "rev-vdW-DF2": 0.2}, "Te-rich, with F from F₂ gas": {"HSE06": 1.12, "r²SCAN+rVV10": 0.69, "rev-vdW-DF2": 0.73}}, "energy_to_part_it_into_its_two_neutral_defects_eV": {"HSE06": 0.61, "r²SCAN+rVV10": 0.63, "rev-vdW-DF2": 0.6}, "charge_with_the_Fermi_level_at_mid_gap": {"HSE06": "0", "screened hybrid": "0", "r²SCAN+rVV10": "0", "rev-vdW-DF2": "0"}, "charges_stable_within_the_gap": {"HSE06": [1, 0, -1, -2], "screened hybrid": [1, 0, -1]}, "charge_transition_levels": [{"transition": "(+1/0)", "from_the_vacuum_eV": {"HSE06": -4.75, "screened hybrid": -4.67, "r²SCAN+rVV10": -4.71, "rev-vdW-DF2": -4.65, "r²SCAN+rVV10 with spin–orbit coupling": -4.68}, "above_the_valence_band_eV": {"HSE06": 0.47, "screened hybrid": 0.73, "r²SCAN+rVV10": 0.37, "rev-vdW-DF2": 0.43, "r²SCAN+rVV10 with spin–orbit coupling": 0.26}, "below_the_conduction_band_eV": {"HSE06": 1.1, "screened hybrid": 1.18, "r²SCAN+rVV10": 0.8, "rev-vdW-DF2": 0.68, "r²SCAN+rVV10 with spin–orbit coupling": 0.78}}, {"transition": "(0/-1)", "from_the_vacuum_eV": {"HSE06": -3.94, "screened hybrid": -3.85, "r²SCAN+rVV10": -3.94, "rev-vdW-DF2": -4.11, "r²SCAN+rVV10 with spin–orbit coupling": -3.92}, "above_the_valence_band_eV": {"HSE06": 1.28, "screened hybrid": 1.55, "r²SCAN+rVV10": 1.14, "rev-vdW-DF2": 0.97, "r²SCAN+rVV10 with spin–orbit coupling": 1.02}, "below_the_conduction_band_eV": {"HSE06": 0.29, "screened hybrid": 0.36, "r²SCAN+rVV10": 0.03, "rev-vdW-DF2": 0.14, "r²SCAN+rVV10 with spin–orbit coupling": 0.01}}, {"transition": "(-1/-2)", "from_the_vacuum_eV": {"HSE06": -3.65, "screened hybrid": -3.51, "r²SCAN+rVV10": -3.56, "rev-vdW-DF2": -3.27, "r²SCAN+rVV10 with spin–orbit coupling": -3.55}, "above_the_valence_band_eV": {"HSE06": 1.57, "screened hybrid": 1.89, "r²SCAN+rVV10": 1.52, "rev-vdW-DF2": 1.81, "r²SCAN+rVV10 with spin–orbit coupling": 1.39}, "below_the_conduction_band_eV": {"HSE06": 0.0, "screened hybrid": 0.01, "r²SCAN+rVV10": -0.34, "rev-vdW-DF2": -0.7, "r²SCAN+rVV10 with spin–orbit coupling": -0.36}, "notes_on_the_results": {"caution": ["In HSE06 and the screened hybrid the perfect sheet's own level for trapped electrons is deeper than this one or within 0.2 eV of it, so in this step the defect holds them little better, if at all."]}}], "agreement_of_the_methods": "HSE06, r²SCAN+rVV10 and rev-vdW-DF2 agree on the sign of the formation energy from the elements, and span 0.43 eV, or 38% of the largest. HSE06, screened hybrid, r²SCAN+rVV10 and rev-vdW-DF2 agree on its charge at mid-gap. From the vacuum, the 4 functionals' (+1/0) levels span 0.10 eV, or 6% of HSE06's gap. From the vacuum, the 4 functionals' (0/-1) levels span 0.26 eV, or 17% of HSE06's gap. From the vacuum, the 4 functionals' (-1/-2) levels span 0.38 eV, or 24% of HSE06's gap.", "states": [{"charge": 1, "method": "HSE06", "net_spin_μB": 0, "structure": "One F lies 0.47 Å inwards from a site of Te, with 3 Mo at 2.16 Å. A site of Te is empty, and around it Mo–Mo is 2.97 Å, against 3.51 Å in the perfect sheet. The two sites are 3.58 Å apart, one above the other. Of the host's atoms, these have drawn together: Mo–Mo from 3.51 to 2.97 Å (×3).", "Bader_charges_e": ["F -0.74"], "one_electron_levels_in_the_gap_eV": {"HSE06": ["1.23 (×2): empty, 69% on Mo, 30% on Te", "1.43: empty, 70% on Mo, 24% on Te, 7% on F"], "r²SCAN+rVV10 with spin–orbit coupling": ["0.74 (×4): empty", "0.88 (×2): empty"]}, "charge_correction_eV": 0.63, "nearest_atoms": ["F 0.00 0.00 1.34", "Mo 0.00 -1.71 0.02", "Mo -1.49 0.86 0.03", "Mo 1.49 0.86 0.03", "Te -1.65 -2.91 -1.75", "Te -3.35 0.02 -1.75", "Te -1.69 2.89 -1.75", "Te 1.66 -2.91 -1.75", "Te 3.35 0.02 -1.75", "Te 1.70 2.89 -1.75", "Te 1.72 2.91 1.79", "Te -1.66 -2.95 1.79", "Te 1.66 -2.95 1.79", "Te -3.38 0.03 1.79", "Te -1.72 2.92 1.79", "Te 3.39 0.03 1.79", "Mo -3.44 -1.98 0.03", "Mo 0.00 3.97 0.03", "Mo 3.44 -1.98 0.02"]}, {"charge": 0, "method": "HSE06", "net_spin_μB": 1, "structure": "One F lies 0.49 Å inwards from a site of Te, with 3 Mo at 2.17 Å. A site of Te is empty, and around it Mo–Mo is 2.95 (×2) and 3.17 Å, against 3.51 Å in the perfect sheet. The two sites are 3.58 Å apart, one above the other. Of the host's atoms, these have drawn together: Mo–Mo from 3.51 to 2.95 Å (×2).", "largest_moments_μB": ["Mo 0.79", "Mo 0.78", "Mo -0.42", "Mo -0.22", "Mo -0.08", "Mo -0.08", "Mo -0.06"], "Bader_charges_e": ["F -0.75"], "one_electron_levels_in_the_gap_eV": {"HSE06": ["0.26: up, filled, 65% on Mo, 34% on Te", "1.50: up, empty, 76% on Mo, 22% on Te", "1.48: down, empty, 70% on Mo, 29% on Te", "1.54: down, empty, 71% on Mo, 28% on Te"], "r²SCAN+rVV10 with spin–orbit coupling": ["0.33: filled", "0.97 (×2): empty"]}, "nearest_atoms": ["F 0.00 0.02 1.33", "Mo 0.00 -1.69 0.01", "Mo -1.58 0.79 0.06", "Mo 1.58 0.79 0.06", "Te 1.66 -2.92 -1.75", "Te -1.67 -2.92 -1.75", "Te -1.71 2.86 -1.71", "Te 1.71 2.86 -1.71", "Te 1.67 -2.95 1.78", "Te -1.67 -2.95 1.78", "Te 3.39 -0.01 -1.77", "Te -3.39 -0.01 -1.77", "Te -1.72 2.91 1.79", "Te 1.72 2.91 1.79", "Te 3.44 -0.01 1.83", "Te -3.44 -0.01 1.83", "Mo 0.00 3.99 0.02"]}, {"charge": -1, "method": "HSE06", "net_spin_μB": 0, "structure": "One F lies 0.44 Å inwards and 0.14 Å sideways from a site of Te, with 3 Mo at 2.16 and 2.19 (×2) Å. A site of Te is empty, and around it Mo–Mo is 2.85 (×2) and 3.18 Å, against 3.51 Å in the perfect sheet. The two sites are 3.58 Å apart, one above the other. Of the host's atoms, these have drawn together: Mo–Mo from 3.51 to 2.85 Å and Mo–Mo from 3.51 to 2.86 Å.", "largest_moments_μB": ["Mo 1.11", "Mo -0.77", "Mo -0.77", "Mo 0.67", "Mo -0.43", "Mo 0.26", "Mo -0.12"], "Bader_charges_e": ["F -0.75"], "one_electron_levels_in_the_gap_eV": {"HSE06": ["0.57: up, filled, 72% on Mo, 27% on Te", "1.51: up, empty, 69% on Mo, 30% on Te", "0.32: down, filled, 65% on Mo, 34% on Te"], "r²SCAN+rVV10 with spin–orbit coupling": ["0.51 (×2): filled", "0.99 (×2): empty"]}, "charge_correction_eV": 0.64, "nearest_atoms": ["F 0.00 0.07 1.38", "Mo -0.02 -1.57 -0.01", "Mo 1.59 0.79 0.08", "Mo -1.60 0.79 0.07", "Te -1.73 2.90 1.81", "Te 1.73 2.90 1.81", "Te 1.62 -2.99 -1.70", "Te -1.64 -2.99 -1.71", "Te 3.37 -0.06 -1.76", "Te 1.63 -3.02 1.73", "Te 1.71 2.83 -1.71", "Te -1.71 2.83 -1.71", "Te -1.65 -3.01 1.74", "Te -3.38 -0.06 -1.76", "Te 3.43 -0.06 1.84", "Te -3.44 -0.06 1.84", "Mo 0.00 3.96 0.04"], "next_states_found": [{"higher_by_eV": {"HSE06": 0.03}, "net_spin_μB": 2, "structure": "One F lies 1.79 Å inwards and 0.34 Å sideways from a site of Te, with 3 Mo at 2.14 and 2.17 (×2) Å. A site of Te is empty, and around it Mo–Mo is 2.49 and 4.11 (×2) Å, against 3.51 Å in the perfect sheet. The two sites are 3.58 Å apart, one above the other. Of the host's atoms, these have drawn together: Mo–Mo from 3.51 to 2.49 Å, Mo–Mo from 3.51 to 3.04 Å (×2) and Mo–Mo from 3.51 to 3.15 Å (×2)."}, {"higher_by_eV": {"HSE06": 0.07}, "net_spin_μB": 2, "structure": "One F lies 0.42 Å inwards and 0.15 Å sideways from a site of Te, with 3 Mo at 2.16 and 2.18 (×2) Å. A site of Te is empty, and around it Mo–Mo is 2.84 (×2) and 3.16 Å, against 3.51 Å in the perfect sheet. The two sites are 3.58 Å apart, one above the other. Of the host's atoms, these have drawn together: Mo–Mo from 3.51 to 2.84 Å (×2)."}]}, {"charge": -2, "method": "HSE06", "net_spin_μB": 1, "structure": "One F lies 1.79 Å inwards and 0.35 Å sideways from a site of Te, with 3 Mo at 2.17 Å. A site of Te is empty, and around it Mo–Mo is 2.48 and 4.14 (×2) Å, against 3.51 Å in the perfect sheet. The two sites are 3.58 Å apart, one above the other. Of the host's atoms, these have drawn together: Mo–Mo from 3.51 to 2.48 Å and Mo–Mo from 3.51 to 3.04 Å (×2).", "largest_moments_μB": ["Mo 1.82", "Mo -0.56", "Mo -0.54", "Mo 0.08", "Mo 0.08", "Mo -0.07", "Mo -0.07"], "Bader_charges_e": ["F -0.78"], "one_electron_levels_in_the_gap_eV": {"HSE06": ["0.11: up, filled, 51% on Te, 43% on Mo, 6% on F", "0.19: up, filled, 71% on Mo, 28% on Te", "0.48: up, filled, 67% on Mo, 31% on Te", "1.52: up, empty, 65% on Mo, 33% on Te", "0.11: down, filled, 52% on Te, 42% on Mo, 5% on F", "0.15: down, filled, 75% on Mo, 25% on Te", "0.51: down, filled, 70% on Mo, 29% on Te", "1.50: down, empty, 66% on Mo, 33% on Te"], "r²SCAN+rVV10 with spin–orbit coupling": ["0.03: filled", "0.06: filled", "0.11 (×2): filled", "0.16: filled", "0.39: filled", "0.45: filled", "1.00 (×3): empty"]}, "charge_correction_eV": 2.58, "nearest_atoms": ["F 0.20 0.11 0.00", "Mo 2.08 1.19 0.00", "Mo -0.73 -1.85 0.00", "Mo -1.97 0.30 0.00", "Te 1.42 -2.77 1.66", "Te 1.42 -2.77 -1.66", "Te -1.70 2.61 1.66", "Te -1.70 2.62 -1.66", "Te -2.01 -3.08 1.88", "Te -2.01 -3.08 -1.89", "Te -3.68 -0.20 1.88", "Te -3.68 -0.20 -1.89", "Te 1.73 3.06 1.89", "Te 1.73 3.06 -1.89", "Te 3.52 -0.03 1.89", "Te 3.52 -0.03 -1.89", "Mo 3.44 -1.93 0.00", "Mo 0.04 3.95 0.00"], "next_states_found": [{"higher_by_eV": {"HSE06": 0.12}, "net_spin_μB": 3, "structure": "One F lies 1.79 Å inwards and 0.36 Å sideways from a site of Te, with 3 Mo at 2.17 Å. A site of Te is empty, and around it Mo–Mo is 2.49, 4.05 and 4.22 Å, against 3.51 Å in the perfect sheet. The two sites are 3.58 Å apart, one above the other. Of the host's atoms, these have drawn together: Mo–Mo from 3.51 to 2.49 Å, Mo–Mo from 3.51 to 3.04 Å, Mo–Mo from 3.51 to 3.05 Å, Mo–Mo from 3.51 to 3.06 Å and Mo–Mo from 3.51 to 3.15 Å."}, {"higher_by_eV": {"HSE06": 0.4}, "net_spin_μB": 1, "structure": "One F lies 0.43 Å inwards and 0.16 Å sideways from a site of Te, with 3 Mo at 2.17 (×2) and 2.21 Å. A site of Te is empty, and around it Mo–Mo is 2.73, 2.97 and 3.24 Å, against 3.51 Å in the perfect sheet. The two sites are 3.58 Å apart, one above the other. Of the host's atoms, these have drawn together: Mo–Mo from 3.51 to 2.73 Å and Mo–Mo from 3.51 to 2.97 Å. Its moments are opposed (a broken-symmetry state), so this isn't a true gap between multiplets."}]}], "run_times": ["r²SCAN+rVV10 single point in our DFT code (36 atoms): 14 s on 4 vCPUs (AMD EPYC).", "r²SCAN+rVV10 rough relaxations of the search, up to eight in turn, in our DFT code, 21 runs (35 atoms): 94 to 2,578 s each on 4 vCPUs (AMD EPYC 9755).", "relaxations with a learned potential, and not DFT (35 atoms): 4 s on one shared H100.", "r²SCAN+rVV10 single point in our DFT code, 6 runs (107 to 108 atoms): 46 to 294 s each on 16 vCPUs (AMD EPYC, AMD EPYC 9755, Intel Xeon 6975P-C).", "r²SCAN+rVV10 relaxation in our DFT code, 14 runs (107 atoms): 210 to 992 s each on 16 vCPUs (AMD EPYC 9755, Intel Xeon 6975P-C).", "HSE06 single point in our DFT code (108 atoms): 408 s on 16 vCPUs (AMD EPYC).", "HSE06 relaxation in our DFT code, 16 runs (107 atoms): 15 to 119 s each on one H100.", "HSE06 search for a lower electronic state in our DFT code, 5 runs (107 atoms): 83 to 116 s each on one H100.", "r²SCAN+rVV10 search for a lower electronic state in our DFT code, 4 runs (107 atoms): 844 to 1,289 s each on 16 vCPUs (AMD EPYC 9755, Intel Xeon 6975P-C).", "screened hybrid single point in our DFT code (108 atoms): 43 s on one H200.", "screened hybrid single point with a search for a lower electronic state in our DFT code, 4 runs (107 atoms): 67 to 221 s each on one H100.", "rev-vdW-DF2 single point in our DFT code (108 atoms): 52 s on 16 vCPUs (AMD EPYC).", "rev-vdW-DF2 relaxation with a search for a lower electronic state in our DFT code, 4 runs (107 atoms): 162 to 609 s each on 16 vCPUs (AMD EPYC 9755, Intel Xeon 6975P-C).", "r²SCAN+rVV10 spin–orbit single point in our DFT code (108 atoms): 17 s on one H100.", "r²SCAN+rVV10 spin–orbit single point with a search for a lower electronic state in our DFT code, 4 runs (107 atoms): 26 to 76 s each on one H100.", "r²SCAN+rVV10 search for a lower electronic state in our DFT code, in which at least one calculation stopped for want of memory (107 atoms): 1,198 s on 16 vCPUs (AMD EPYC 9755).", "r²SCAN+rVV10 search for a lower electronic state in our DFT code (107 atoms): 53 s on one H100."]}